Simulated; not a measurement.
{"material": "amorphous Hf₅₇Ta₂₉Zr₁₄ oxide", "family": "optical oxide films and glasses", "design": {"base": "Hf", "second": "Ta", "second_percent": 29, "third": "Zr", "third_percent": 14, "fourth": null, "fourth_percent": 0}, "nominal_atomic_percent": {"Hf": 18.12, "O": 68.2, "Ta": 9.22, "Zr": 4.45}, "method": "One cell of this glass, which learned potentials quenched from the melt and DFT then relaxed. One cell's values scatter about the glass's. Springs kept the hot anions from pairing. So fast a quench leaves more disorder than a real glass has, and the composition may really crystallise or unmix. VASP then calculated the cells in r²SCAN+rVV10 at one k-point, without spin. A cell counts as relaxed if no force is over 0.15 eV/Å. A learned potential proposes how the ions follow a strain or a field, and directions in which it slides are pinned. That can leave one cell's modulus a fifth too high. The moduli are Voigt's averages, an upper bound. Neighbours are counted within 1.32 times the cation's usual distance to its three nearest anions, and their means are over the cations. The mean bond length averages each kind of bond's median. The formation energy is from the elements' crystals and molecules, whose runs had their own cutoff and k-meshes, with no correction. The electrons' responses are plain r²SCAN's. The spectrum is of independent electrons on a finer mesh, with the empty bands raised by HSE06's shift. Tauc's line is fitted where α is 30,000 to 200,000 per cm, and no gap is given where it ends well below the cells' lowest transitions. The index is at 633 nm, from ε∞ in a finite field, with that spectrum's dispersion.", "check_against_measurements": {"summary": "Against measurements on dense films and bulk glasses of oxides and oxynitrides, this method's mean error, and its root-mean-square error in a change, were: density 1% low and 5% (45 cases); Young's modulus 18% low and 21% (29 cases); index 1% high and 3% (34 cases); dielectric constant κ 3% low and 37% (76 cases); Tauc gap 13% low and 23% (31 cases, and 1 with no value). Over amorphous materials of all sorts, they were 1% high and 2% for 50 bond lengths, and 1% high and 13% for 53 coordination numbers. No formation energy or thermal conductivity was compared.", "properties": {"density": {"bar": "met", "least_change_taken_as_resolved": "12%"}, "Young's modulus": {"bar": "missed, with an error in a change of 21% (23% among films), against a bar of 11% and 64% for predicting no change", "least_change_taken_as_resolved": "26%"}, "refractive index": {"bar": "missed, with an error in a change of 4.1% among films, against a bar of 3.5% and 19% for predicting no change", "least_change_taken_as_resolved": "7%"}, "dielectric constant κ": {"bar": "missed, with an error in a change of 37% (45% among films), against a bar of 15% and 90% for predicting no change", "least_change_taken_as_resolved": "57%"}, "Tauc gap": {"bar": "missed, with an error in a change of 23%, against a bar of 9% and 39% for predicting no change", "least_change_taken_as_resolved": "26%"}, "mean bond length": {"bar": "missed, with an error in a change of 2.7% among films, against a bar of 2% and 22% for predicting no change", "least_change_taken_as_resolved": "4%"}, "mean coordination number": {"bar": "missed, with an error in a change of 13% (15% among films), against a bar of 10% and 69% for predicting no change", "least_change_taken_as_resolved": "17%"}}}, "atoms_in_the_cell": {"Hf": 18, "O": 66, "Ta": 8, "Zr": 5}, "density_g_per_cm3": 8.272, "youngs_modulus_gpa": 117.499, "mean_coordination": 6.29, "mean_bond_length_angstrom": 2.079, "formation_energy_ev_per_atom": -3.5, "static_dielectric_constant": 21.301, "refractive_index": 2.11, "tauc_gap_ev": 4.972, "bulk_modulus_gpa": 111.339, "shear_modulus_gpa": 44.369, "electronic_dielectric_constant": 4.304, "hse06_gap_between_levels_at_gamma_ev": 4.761, "failures": [], "structure_from_the_learned_potential": {"cubic_cell_side_angstrom": 10.797, "positions_angstrom": {"Hf": [[3.524, 2.608, 9.726], [9.996, 9.905, 6.788], [0.937, 7.227, 5.548], [8.116, 4.028, 1.011], [3.966, 8.023, 3.26], [6.863, 9.37, 9.117], [6.798, 8.256, 5.123], [6.525, 5.712, 3.121], [8.069, 7.647, 1.147], [1.198, 4.717, 7.957], [5.428, 5.831, 8.608], [2.762, 3.33, 2.993], [2.724, 2.242, 6.485], [7.236, 4.408, 6.372], [4.288, 8.483, 0.146], [10.033, 2.568, 5.514], [6.628, 2.418, 3.406], [4.736, 5.079, 0.842]], "O": [[9.996, 6.693, 1.62], [8.82, 6.957, 10.093], [6.572, 7.444, 8.552], [4.309, 6.537, 10.191], [4.478, 1.953, 2.924], [4.989, 5.393, 6.709], [8.447, 4.945, 2.974], [7.57, 0.295, 10.207], [10.122, 4.233, 0.841], [1.496, 6.519, 9.026], [7.568, 7.467, 3.177], [6.575, 2.588, 7.09], [4.41, 10.041, 1.412], [2.65, 0.21, 6.131], [1.444, 4.91, 2.923], [10.373, 3.489, 3.872], [10.495, 7.726, 7.157], [0.356, 8.047, 10.641], [3.83, 1.339, 7.985], [7.026, 5.842, 0.939], [2.999, 3.717, 8.071], [6.39, 0.199, 7.841], [2.658, 8.53, 7.479], [3.345, 3.692, 0.889], [10.406, 5.783, 5.136], [4.097, 5.017, 3.203], [10.069, 5.397, 8.524], [9.058, 3.948, 6.511], [6.574, 8.656, 0.231], [10.627, 0.613, 5.296], [8.518, 8.992, 8.012], [3.454, 3.625, 5.157], [5.336, 6.764, 4.518], [8.256, 2.28, 2.075], [9.958, 1.251, 0.41], [2.611, 8.021, 1.716], [0.465, 7.389, 3.547], [2.157, 5.663, 6.365], [5.388, 9.048, 6.31], [7.25, 5.086, 8.267], [2.882, 7.188, 4.691], [7.914, 3.02, 10.15], [7.652, 6.629, 6.074], [3.271, 10.006, 3.796], [0.759, 9.246, 5.447], [4.839, 9.379, 9.179], [1.983, 1.85, 4.367], [1.327, 2.364, 1.911], [6.357, 4.172, 4.524], [0.794, 10.238, 2.754], [8.937, 0.964, 7.086], [4.993, 6.983, 1.841], [1.06, 4.116, 9.93], [1.822, 1.645, 10.116], [6.706, 0.487, 2.266], [8.02, 9.867, 5.512], [9.017, 9.554, 1.483], [5.649, 9.18, 3.641], [2.589, 9.22, 10.113], [0.398, 10.044, 8.347], [5.2, 4.158, 9.802], [5.843, 0.896, 4.77], [5.121, 1.599, 10.282], [8.073, 2.041, 4.838], [0.86, 2.954, 6.813], [6.143, 3.866, 1.925]], "Ta": [[7.266, 0.79, 6.166], [3.831, 5.504, 5.2], [10.427, 5.351, 3.311], [0.535, 2.565, 0.315], [8.346, 0.481, 1.1], [4.888, 0.064, 2.992], [1.474, 10.785, 4.43], [1.386, 8.522, 8.93]], "Zr": [[10.668, 5.995, 10.412], [4.039, 10.029, 7.369], [8.635, 6.832, 7.983], [0.631, 8.442, 1.862], [6.602, 2.013, 9.128]]}}, "structure_relaxed_by_dft": {"cubic_cell_side_angstrom": 10.741, "positions_angstrom": {"Hf": [[3.468, 2.56, 9.694], [9.892, 9.899, 6.732], [1.054, 7.272, 5.6], [8.134, 4.002, 1.063], [3.958, 8.008, 3.181], [6.821, 9.278, 9.021], [6.78, 8.233, 5.104], [6.524, 5.727, 3.098], [8.049, 7.627, 1.111], [1.237, 4.704, 7.909], [5.427, 5.711, 8.561], [2.725, 3.318, 2.972], [2.743, 2.237, 6.444], [7.197, 4.32, 6.297], [4.255, 8.382, 0.093], [9.98, 2.605, 5.544], [6.571, 2.434, 3.388], [4.71, 5.018, 0.865]], "O": [[9.966, 6.669, 1.631], [8.807, 6.917, 10.029], [6.567, 7.325, 8.505], [4.292, 6.43, 10.122], [4.42, 1.97, 2.908], [5.034, 5.346, 6.646], [8.439, 4.946, 3.022], [7.502, 0.247, 10.126], [10.114, 4.195, 0.809], [1.519, 6.48, 9.015], [7.548, 7.485, 3.153], [6.461, 2.577, 7.1], [4.374, 9.861, 1.445], [2.597, 0.213, 6.08], [1.437, 4.931, 2.864], [10.352, 3.524, 3.907], [10.527, 7.695, 7.24], [0.32, 8.056, 10.562], [3.796, 1.285, 7.955], [7.044, 5.805, 0.956], [3.04, 3.69, 8.016], [6.333, 0.195, 7.806], [2.517, 8.423, 7.302], [3.307, 3.639, 0.879], [10.511, 5.771, 5.234], [4.068, 5.013, 3.11], [10.054, 5.315, 8.525], [9.058, 4.031, 6.522], [6.529, 8.565, 0.187], [10.479, 0.646, 5.217], [8.441, 8.897, 7.873], [3.467, 3.603, 5.096], [5.315, 6.775, 4.456], [8.258, 2.265, 2.155], [9.902, 1.233, 0.37], [2.568, 7.948, 1.651], [0.448, 7.403, 3.588], [2.263, 5.643, 6.357], [5.343, 8.984, 6.296], [7.249, 4.981, 8.218], [2.887, 7.142, 4.605], [7.851, 2.895, 10.228], [7.623, 6.563, 6.0], [3.21, 9.98, 3.758], [0.671, 9.245, 5.409], [4.816, 9.238, 9.071], [1.928, 1.889, 4.368], [1.3, 2.314, 1.932], [6.221, 4.201, 4.482], [0.762, 10.222, 2.713], [8.87, 1.01, 7.068], [4.989, 6.955, 1.794], [1.146, 4.052, 9.867], [1.814, 1.545, 10.084], [6.623, 0.534, 2.199], [7.96, 9.88, 5.457], [8.952, 9.533, 1.47], [5.622, 9.172, 3.652], [2.586, 9.17, 9.934], [0.361, 10.077, 8.283], [5.221, 4.038, 9.77], [5.802, 0.91, 4.727], [5.028, 1.502, 10.291], [7.945, 2.228, 4.927], [0.881, 2.94, 6.798], [6.14, 3.845, 1.918]], "Ta": [[7.178, 0.835, 6.168], [3.869, 5.478, 5.139], [10.416, 5.394, 3.379], [0.545, 2.525, 0.311], [8.282, 0.512, 1.071], [4.842, 0.078, 2.97], [1.411, 0.031, 4.397], [1.276, 8.493, 8.836]], "Zr": [[10.668, 5.954, 10.366], [3.937, 9.925, 7.332], [8.607, 6.715, 7.921], [0.613, 8.42, 1.854], [6.499, 1.989, 9.149]]}}, "run_times": ["melt and quench on the learned potential PET-MAD-S 1.6 (with VASP's single points, to correct its pressure), 6 runs (97 to 101 atoms): 3,270 to 6,404 s each on 4 vCPUs (AMD EPYC, Intel Xeon).", "r²SCAN+rVV10 relaxation in VASP, 6 runs (97 to 101 atoms): 345 to 1,127 s each on 16 vCPUs (AMD EPYC, Intel Xeon).", "r²SCAN response to a field in VASP, 4 runs (97 to 101 atoms): 866 to 1,710 s each on 16 vCPUs (AMD EPYC, Intel Xeon).", "r²SCAN+rVV10 force constants in VASP, 4 runs (97 to 101 atoms): 561 to 925 s each on 16 vCPUs (AMD EPYC).", "r²SCAN+rVV10 elastic constants in VASP, 6 runs (97 to 101 atoms): 819 to 1,344 s each on 16 vCPUs (AMD EPYC, Intel Xeon).", "HSE06 levels in VASP, 4 runs (97 to 101 atoms): 314 to 415 s each on 16 vCPUs (AMD EPYC).", "r²SCAN optical spectrum in VASP, 4 runs (97 to 101 atoms): 597 to 856 s each on 16 vCPUs (AMD EPYC, Intel Xeon)."]}